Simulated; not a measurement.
{"formula": "LiLa(CN2)2", "space_group": "P2_1/m", "property": "relaxed structure and formation energy", "method": {"name": "r²SCAN", "program": "dft", "known_error": "On compounds other than oxides and halides in our tests, it missed measured formation enthalpies by 0.06 eV per atom and volumes by 1.6% on average. Its competing phases and elements may have used any of our builds. Put on one zero, their energies agreed within 0.13 meV per atom in nine of ten, but about one magnetic run in fifty ended in another state."}, "notes": ["A learned potential took the relaxation's first steps, and DFT finished it. No distortion of lower symmetry was looked for, except any that an order of spins or orbitals brings, so the crystal may be unstable against one.", "The hull is built from a list of measured and predicted phases of these elements, in the same method. Most of those were relaxed by a learned potential and then loosely by DFT, which in a few left the potential's cell as it was.", "A label such as C1 counts that element's sites, in the structure's order.", "Our list of phases has no other structure of this formula, so none was compared.", "The gap in r²SCAN is typically 20 to 30% too narrow, by our tests."], "values": {"formation_energy_eV_per_atom": -0.877, "energy_above_hull_meV_per_atom": 0, "cohesive_energy_eV_per_atom": 5.86, "band_gap_eV": 3.51, "gap_is_direct": false, "least_direct_gap_eV": 3.59, "density_g_per_cm3": 3.67, "volume_Å3_per_atom": 12.78, "magnetic_order": "none", "dimensions_of_bonding": 3, "is_polar": false, "nearest_neighbours_Å": {"C–N": 1.22, "Li–N": 2.06, "La–N": 2.59}, "neighbours": {"Li": "4 N (1 at 2.06 and 3 at 2.10 Å) and 2 C at 2.48 and 2.55 Å [2 more C at 2.64 Å]", "La": "8 N at 2.59 to 2.69 Å", "C1 and C2": "2 N at 1.22 to 1.24 Å (177° apart) and 1 Li at 2.48 to 2.55 Å", "N1 and N3": "1 C at 1.22 to 1.24 Å, 1 Li at 2.06 to 2.10 Å and 2 La at 2.59 to 2.61 Å", "N2": "1 C at 1.23 Å and 3 La (1 at 2.63 and 2 at 2.69 Å)", "N4": "1 C at 1.22 Å, 2 Li at 2.10 Å and 1 La at 2.68 Å"}, "shortest_distances_of_other_pairs_Å": {"Li–La": 3.46, "Li–Li": 3.78, "La–La": 3.78}, "lowest_mixture_of_other_formulas": [{"formula": "La2(CN2)3", "space_group": "C2/m", "share_of_atoms": 0.688, "formation_energy_eV_per_atom": -0.923, "structure_is_by_analogy": true}, {"formula": "Li2CN2", "space_group": "I4/mmm", "share_of_atoms": 0.312, "formation_energy_eV_per_atom": -0.765, "structure_is_from": "the Materials Project"}], "energy_above_that_mixture_meV_per_atom": -4}, "structure": {"cell": {"a": 5.428, "b": 3.783, "c": 10.151, "beta": 101.09}, "sites": [["Li", "2e", 0.0952, 0.25, 0.3549], ["La", "2e", 0.5189, 0.25, 0.8062], ["C", "2e", 0.7201, 0.25, 0.4727], ["C", "2e", 0.9253, 0.25, 0.11], ["N", "2e", 0.1494, 0.25, 0.1597], ["N", "2e", 0.6982, 0.25, 0.066], ["N", "2e", 0.7061, 0.25, 0.3493], ["N", "2e", 0.7461, 0.25, 0.5945]], "relaxed_in": "r²SCAN", "before_relaxation": {"source": "a calculated one from the Materials Project", "space_group": "P2_1/m", "cell": {"a": 5.463, "b": 3.812, "c": 10.173, "beta": 101.56}, "sites": [["Li", "2e", 0.0953, 0.25, 0.3563], ["La", "2e", 0.5202, 0.25, 0.8066], ["C", "2e", 0.7183, 0.25, 0.473], ["C", "2e", 0.9258, 0.25, 0.11], ["N", "2e", 0.1513, 0.25, 0.1588], ["N", "2e", 0.6973, 0.25, 0.0663], ["N", "2e", 0.7057, 0.25, 0.349], ["N", "2e", 0.7432, 0.25, 0.5956]]}}, "notes_on_the_results": {"notes": ["Through its 4 N, Li shares edges with 2 La, and corners with 2 Li (Li–N–Li 128°) and 2 La. Through its 8 N, La shares faces with 2 La, edges with 2 Li and 2 La, and corners with 2 Li. That count leaves out C.", "The formation energy is relative to bcc Li, double hcp La, graphite and N₂ molecules.", "The relaxed crystal is itself among the listed phases, one from the Materials Project, and the Materials Project or the COD lists a sample in its space group.", "No moments survive from a start with parallel spins.", "The band gap is indirect, from the zone-boundary point k = (0.5, 0, −0.5) to the zone-boundary point k = (0, 0, 0.5). The least direct gap lies at a point near k = (0.47, 0, −0.37). Here k is in the reciprocal axes of the conventional cell."]}, "run_times": {"relaxation_and_ground_state": ["r²SCAN single point (16 atoms, 48 k-points, spin-polarised): 12 s on 4 vCPUs (AMD EPYC).", "r²SCAN single point (16 atoms, 180 k-points): 9 s on 16 vCPUs (AMD EPYC).", "r²SCAN relaxation (16 atoms, 48 k-points, 7 steps): 12 s on 16 vCPUs (AMD EPYC).", "r²SCAN single point with band energies (16 atoms, 48 k-points, bands at 113 k-points): 10 s on 16 vCPUs (AMD EPYC).", "r²SCAN single point with band energies, 2 runs (16 atoms, 48 k-points): 8 s (bands at 10 k-points) and 11 s (bands at 33 k-points) on 4 vCPUs (AMD EPYC).", "Together these used 10 vCPU-minutes."]}}